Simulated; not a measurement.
{"formula": "La2MgNiO6", "space_group": "R-3", "property": "relaxed structure and formation energy", "method": {"name": "r²SCAN+U (U = 2.4 eV on Ni)", "program": "dft", "known_error": "On oxides and halides with a U in our tests, it missed measured formation enthalpies by 0.03 eV per atom and volumes by 1% on average. Its competing phases and elements may have used one too. Put on one zero, their energies agreed within 0.13 meV per atom in nine of ten, but about one magnetic run in fifty ended in another state."}, "notes": ["A learned potential took the relaxation's first steps, and DFT finished it. No distortion of lower symmetry was looked for, except any that an order of spins or orbitals brings, so the crystal may be unstable against one.", "The hull is built from a list of measured and predicted phases of these elements, in the same method. Most of those were relaxed by a learned potential and then loosely by DFT, which in a few left the potential's cell as it was.", "The energies of the metals with a U, and of O₂, F₂ and Cl₂, each have a shift that is fitted to measured formation enthalpies.", "The formation energy is relative to double hcp La, hcp Mg, Ni's fitted energy and O₂'s fitted energy.", "Our list of phases has no other structure of this formula, so none was compared.", "The relaxed crystal is itself among the listed phases, one from the Materials Project.", "In a compound of low-spin Fe, Co or Ni without moments, the gap in r²SCAN+U can be too wide as well as too narrow."], "structure": {"cell": {"a": 5.476, "c": 13.177}, "sites": [["La", "6c", 0, 0, 0.2508], ["Mg", "3a", 0, 0, 0], ["Ni", "3b", 0, 0, 0.5], ["O", "18f", 0.0152, 0.4569, 0.2475]], "relaxed_in": "r²SCAN+U (U = 2.4 eV on Ni)", "before_relaxation": {"source": "a calculated one from the Materials Project", "space_group": "R-3", "cell": {"a": 5.526, "c": 13.17}, "sites": [["La", "6c", 0, 0, 0.2515], ["Mg", "3a", 0, 0, 0], ["Ni", "3b", 0, 0, 0.5], ["O", "18f", 0.0163, 0.447, 0.2481]]}}, "values": {"formation_energy_eV_per_atom": -2.829, "energy_above_hull_meV_per_atom": 0, "band_gap_eV": 1.65, "gap_is_direct": false, "least_direct_gap_eV": 1.8, "density_g_per_cm3": 6.65, "volume_Å3_per_atom": 11.41, "magnetic_order": "none", "dimensions_of_bonding": 3, "is_polar": false, "nearest_neighbours_Å": {"Ni–O": 1.87, "Mg–O": 2.02, "La–O": 2.46}, "neighbours": {"La": "12 O at 2.46 to 3.02 Å [distorted LaO₁₂ cuboctahedron]", "Mg": "6 O at 2.02 Å [MgO₆ octahedron]", "Ni": "6 O at 1.87 Å [NiO₆ octahedron]", "O": "1 Ni at 1.87 Å, 1 Mg at 2.02 Å and 4 La at 2.46 to 3.02 Å"}, "shortest_distances_of_other_pairs_Å": {"La–Ni": 3.28, "La–Mg": 3.3, "La–La": 3.84, "Mg–Ni": 3.85}, "lowest_mixture_of_other_formulas": [{"formula": "LaNiO3", "space_group": "R-3c", "share_of_atoms": 0.5, "formation_energy_eV_per_atom": -2.478, "structure_is_from": "the Materials Project"}, {"formula": "La2O2(O2)", "space_group": "C2/m", "share_of_atoms": 0.3, "formation_energy_eV_per_atom": -3.24, "structure_is_by_analogy": true}, {"formula": "MgO", "space_group": "Fm-3m", "share_of_atoms": 0.2, "formation_energy_eV_per_atom": -3.047, "structure_is_from": "the Materials Project"}], "energy_above_that_mixture_meV_per_atom": -9}, "notes_on_the_results": {"notes": ["Through its 12 O, La shares faces with 6 La, 4 Mg and 4 Ni, and corners with 12 La. Through its 6 O, Mg shares faces with 8 La, and corners with 6 Ni. Through its 6 O, Ni shares faces with 8 La, and corners with 6 Mg.", "No moments survive from a start with parallel spins.", "Occupations of the d shells' natural orbitals, out of 1 for each spin, with U = 2.4 eV on Ni: Ni, 1.00 × 3, 0.52 × 2 in both spins.", "The band gap is indirect, from Γ to the zone-boundary point k = (0, 0.5, 1). The least direct gap lies at the zone-boundary point k = (0, 0.5, 1). Here k is in the reciprocal axes of the conventional cell."]}, "run_times": {"relaxation_and_ground_state": ["The learned potential PET-OMat, first guess at the structure, which DFT may not use (10 atoms): 7 s on 4 vCPUs (Intel Xeon).", "r²SCAN+U single point, 3 runs (10 atoms): from 11 s (7×7×7 k-mesh) to 16 s (98 k-points, spin-polarised) on 4 vCPUs (AMD EPYC), summing to 42 s.", "r²SCAN+U relaxation (10 atoms, 98 k-points, 6 steps): 12 s on 4 vCPUs (AMD EPYC).", "r²SCAN+U single point with band energies, 2 runs (10 atoms, 7×7×7 k-mesh): 14 s (bands at 10 k-points) and 15 s (bands at 91 k-points) on 4 vCPUs (AMD EPYC).", "Together these used 6.0 vCPU-minutes."]}}